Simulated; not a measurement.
{"formula": "La2AuSi2", "space_group": "C2/m", "property": "magnetic moments under pressure", "method": {"name": "r²SCAN, from cells of slightly less and more volume with the shape and atoms relaxed, at 0 K", "program": "dft", "known_error": "In our tests of r²SCAN on three strongly magnetic metals, the net moment's fall with pressure was within 12% of the measured one in two of them, but three times too small in YFe₂, and in 29 crystals whose d ln m/d ln V was 1 or more, another meta-GGA found no magnetic order in half, and typically differed by a factor of two in the rest."}, "notes": ["The values leave out spin–orbit coupling.", "The remaining notes are on the crystal's structure and ground state.", "r²SCAN can give a metal moments that are too large, or that the real one lacks, and can choose the wrong order."], "caution": "Some of these results are doubtful; see the notes after them.", "values": {"log_moment_slope_with_log_volume": null, "hydrostatic_bulk_modulus_GPa": 75.0}, "structure": {"cell": {"a": 11.387, "b": 4.38, "c": 11.067, "beta": 117.84}, "sites": [["La", "4i", 0.1109, 0, 0.4097], ["La", "4i", 0.2858, 0, 0.8479], ["Au", "4i", 0.4411, 0, 0.1831], ["Si", "4i", 0.0312, 0, 0.9121], ["Si", "4i", 0.3959, 0, 0.3915]], "relaxed_in": "r²SCAN", "starting_structure": "a calculated one from the Alexandria database"}, "ground_state": {"method": "r²SCAN", "program": "dft", "energy_above_hull_meV_per_atom": 29, "magnetic_order": "antiferromagnetic"}, "notes_on_the_results": {"notes": ["With 2% less and more volume (steps of 0.02 in ln V), and the shape and atoms relaxed, in the same magnetic order, the pressure changes by +1.54 and −1.46 GPa, which is a bulk modulus of 75.0 GPa. Each 1% of volume changes a by 0.37%, b by 0.28% and c by 0.24%, and the angles too.", "The integral of the spin density's size, which is 0.10 μB per atom, changes by −5.75% when squeezed and by +2.77% when stretched. Those make no single slope, as where the spin state changes. The squeezed side alone gives a d ln m/d ln V of 2.87 and the stretched side 1.39, and neither counts as a result."]}, "run_times": {"this_property": ["r²SCAN relaxation in a fixed cell, 11 runs (20 atoms, 240 k-points, spin-polarised): from 86 s (3 steps) to 5.3 min (5 steps) on 16 vCPUs, summing to 44 min."]}}